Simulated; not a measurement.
{"film": "amorphous In–Ga–Zn oxide (In:Ga:Zn = 1:3:2)", "defect": "one H in an oxygen vacancy", "method": "Plane-wave PAW DFT in VASP 6.6.1, with the potentials In_d, Ga_d_GW, Zn, O and H, at 450 eV, in a periodic amorphous cell of about 72 metal atoms, made self-consistent at the one k-point (¼, ¼, ¼). Each run begins with a rough one in PBEsol, which in a charged cell gives a BRMIX warning, as it starts from neutral atoms. Every run is a single point at a structure that r²SCAN relaxed in our DFT code, in a cell that a learned potential had quenched. A defect's structure is a minimum from a search about one site. It needn't be the lowest there, nor its charge the stable one. The cell has one defect for about 100 O, and a uniform background cancels any charge. Its O are matched to the perfect film's by the least movement, which also names any vacant site, and a distance from the defect is from the nearest of that site and its H. r²SCAN and LAK are meta-GGAs, and HSE06 is a screened hybrid. A hyperfine coupling, as ESR or ENDOR sees it, is between the cell's one unpaired electron and a nucleus, with the atoms at rest, scalar relativity and no spin–orbit coupling. It has an isotropic (Fermi contact) part and a dipolar one, and its principal values include both. The core's polarisation is included for O, and left out for the metals. The nuclear g-factors are 5.586 for ¹H, −0.758 for ¹⁷O, 1.231 for ¹¹⁵In, 1.344 for ⁶⁹Ga and 0.350 for ⁶⁷Zn, from PySCF's table. An atom's spin is that within its own sphere, so the atoms' spins add up to less than one, and H's small sphere holds only about 37% of a neutral H atom's. The spread is the share of the atoms over which the spin lies, by the participation ratio of their spins' sizes. The pattern's standard deviation is that in field of all the ESR lines together, resolved splittings included, from the couplings of all the cell's In, Ga and H, taken as those isotopes, over all directions, at a g of 2 and in a much greater field. It isn't one line's width, and where one nucleus gives most of it, ESR may see separate lines. In, Ga and Zn count as bonded to O within 2.65, 2.35 and 2.5 Å, and to H within 2.45, 2.2 and 2.25, and H to O within 1.3.", "film's_making": "The film is modelled by 8 cubic, periodic and stoichiometric cells of 168 atoms, with no surface and no hydrogen of their own. A learned potential cooled each from a melt, at 10 K/ps from 1,900 to 700 K, at no pressure. r²SCAN relaxed the cells to zero pressure, though a cube keeps a shear stress of about 1 GPa, and aged them: it put a vacancy (neutral, and +2) or a proton at each O, or a hydride beside each metal atom, relaxed, undid that and relaxed again, and kept any form that was over 0.04 eV lower with no O–O or metal–metal bond. A wider search can still find lower ones. A sputtered or ALD film isn't made so, and its structure may differ.", "known_errors": "Such a form is almost never the stable one, and many sites have none. Of about 2,100, 99% lay over the mean of the two neighbouring charges in HSE06, and a neutral H atom by 1.7 to 3.2 eV. In eight small radicals in r²SCAN, each element's largest principal values were on average within 3% of those of PySCF with all electrons. In another, whose spin lies in a p orbital of O, r²SCAN's isotropic part there was 50% too large, and HSE06's 4%. At a Zn with spin in its d shell, the core's term that is left out can exceed the isotropic coupling. In six defects' cells in r²SCAN, four k-points moved the largest isotropic coupling by at most 3%, though in three the gap closed, so a larger cell, which wasn't tried, might not hold the electron so. LAK's and HSE06's values are at r²SCAN's structure, and would differ at their own. No second code has repeated a film.", "lab_check": "Against the largest principal values at ten nuclei, of interstitial Zn in ZnSe, H in CaF₂, muonium in MgO and the radicals ZnH, GaO and InO, HSE06's median miss was 5%, with eight within 30%, which passes our bars of 15% and three quarters. r²SCAN's was 5%, and LAK's 6%. But the only Ga and In among them, in GaO and InO, were 46 and 68% too small in HSE06, 30 and 44% in r²SCAN, and 10 and 12% in LAK. We found no measured coupling of a vacancy, or in a film.", "series": "Hyperfine couplings: single H atoms in oxygen vacancies in amorphous In–Ga–Zn oxide (In:Ga:Zn = 1:3:2)", "cell": {"name": "cell 1, site 145", "atoms_with_no_defect": "In12 Ga36 Zn24 O96", "side_Å": 12.82, "film's_density_g/cm³": 5.48}, "charge": "0", "hydrogen_is": "H on metal", "metals_about_the_vacant_site_in_the_perfect_film": "Ga2Zn", "atoms_within_4_Å_of_the_defect_or_described_below,_by_their_numbers_in_this_cell,_xyz_in_Å": "the vacant site: 0.25 0.11 0.21; H 167: 0.00 0.00 0.00; Zn 52: -0.81 -0.82 -1.11; Ga 43: -1.03 0.44 1.61; O 126: 0.72 0.05 2.35; O 134: -2.08 1.35 0.39; Ga 39: 2.34 -0.25 1.57; O 111: 3.03 0.90 0.39; O 78: -1.65 -1.25 2.07; O 121: -0.27 -2.84 -1.06; O 136: -0.91 -0.26 -2.96; O 129: -2.57 -1.71 -0.59; O 143: 2.63 -1.87 0.77; Ga 19: -1.32 2.84 -0.42; O 79: 0.39 3.09 -1.07; In 7: 2.34 2.76 -0.16; In 10: -0.01 -1.84 3.25; O 86: -1.36 1.47 3.18; Ga 17: -3.21 -1.99 1.30; In 3: 3.31 0.46 4.17; Ga 47: 2.38 3.62 6.03; O 97: 2.84 -1.60 4.46; O 76: 4.39 1.81 3.02", "about_this_form": ["A wider search in r²SCAN has since found a lower form at this site and charge."], "electrons": "one more than O²⁻, OH⁻, H⁻ and H₂ need", "spin's_spread": {"r²SCAN": 0.051, "LAK": 0.049, "HSE06": 0.047}, "atom_with_the_most_spin_in_its_sphere": {"r²SCAN": "Ga 39", "LAK": "Ga 39", "HSE06": "Ga 39"}, "nuclei,_which_are_any_H_and_the_atoms_with_the_most_spin_or_contact_density": [{"nucleus": "¹H of atom 167", "neighbours_(and_how_many_O_each_metal_has)": "Zn at 1.60 Å (3 O), Ga at 1.95 Å (4 O); nearest O at 2.46 and 2.52 Å", "spin_in_s,_p_and_d": {"r²SCAN": "0.003 0.000 0.000", "LAK": "0.002 0.000 0.000", "HSE06": "0.002 0.000 0.000"}, "isotropic_coupling_MHz": {"r²SCAN": 10.2, "LAK": 9.0, "HSE06": 7.9}, "principal_values_MHz": {"r²SCAN": [9.0, 9.5, 12.1], "LAK": [7.7, 8.2, 10.9], "HSE06": [6.7, 7.2, 9.9]}}, {"nucleus": "⁶⁹Ga of atom 39", "neighbours": "O at 1.79, 1.82 and 1.83 Å; nearest metal In at 2.87 Å", "from_the_defect_Å": 2.52, "in_the_perfect_film": "O at 1.80, 1.82, 1.83 and 1.84 Å; nearest metal Ga at 3.04 Å", "moved_from_there_Å": 0.84, "spin_in_s,_p_and_d": {"r²SCAN": "0.055 0.076 0.015", "LAK": "0.058 0.080 0.015", "HSE06": "0.056 0.079 0.016"}, "isotropic_coupling_MHz": {"r²SCAN": 1061, "LAK": 1101, "HSE06": 1063}, "principal_values_MHz": {"r²SCAN": [1006, 1009, 1168], "LAK": [1040, 1043, 1222], "HSE06": [1006, 1009, 1174]}}, {"nucleus": "¹¹⁵In of atom 3", "neighbours": "O at 2.05, 2.08, 2.14 and 2.28 Å; nearest metal Ga at 2.87 Å", "from_the_defect_Å": 5.02, "in_the_perfect_film": "O at 2.06, 2.10, 2.12, 2.16 and 2.32 Å; nearest metal Zn at 2.96 Å", "moved_from_there_Å": 0.27, "spin_in_s,_p_and_d": {"r²SCAN": "0.064 0.040 0.016", "LAK": "0.066 0.045 0.014", "HSE06": "0.077 0.042 0.018"}, "isotropic_coupling_MHz": {"r²SCAN": 2014, "LAK": 1957, "HSE06": 2178}, "principal_values_MHz": {"r²SCAN": [1960, 1969, 2114], "LAK": [1898, 1904, 2068], "HSE06": [2119, 2125, 2289]}}, {"nucleus": "¹⁷O of atom 97", "neighbours_(and_how_many_O_each_metal_has)": "Ga at 1.87 Å (4 O), Zn at 2.01 Å (5 O), In at 2.14 Å (4 O)", "from_the_defect_Å": 5.27, "in_the_perfect_film": "Ga at 1.87 Å (4 O), Zn at 2.00 Å (5 O), In at 2.12 Å (5 O)", "moved_from_there_Å": 0.14, "spin_in_s,_p_and_d": {"r²SCAN": "0.012 0.091 0.000", "LAK": "0.012 0.093 0.000", "HSE06": "0.013 0.092 0.000"}, "isotropic_coupling_MHz": {"r²SCAN": -107, "LAK": -108, "HSE06": -110}, "principal_values_MHz": {"r²SCAN": [-89, -89, -142], "LAK": [-92, -92, -141], "HSE06": [-92, -92, -147]}}, {"nucleus": "¹⁷O of atom 76", "neighbours_(and_how_many_O_each_metal_has)": "Ga at 1.87 Å (4 O), Zn at 1.97 Å (4 O), In at 2.08 Å (4 O), Zn at 2.37 Å (5 O)", "from_the_defect_Å": 5.29, "in_the_perfect_film": "Ga at 1.86 Å (4 O), Zn at 2.00 Å (4 O), In at 2.06 Å (5 O), Zn at 2.25 Å (5 O)", "moved_from_there_Å": 0.24, "spin_in_s,_p_and_d": {"r²SCAN": "0.008 0.071 0.000", "LAK": "0.008 0.072 0.000", "HSE06": "0.008 0.071 0.000"}, "isotropic_coupling_MHz": {"r²SCAN": -67.4, "LAK": -69.7, "HSE06": -70.8}, "principal_values_MHz": {"r²SCAN": [-53.4, -53.9, -95.0], "LAK": [-56.5, -56.8, -95.7], "HSE06": [-56.3, -56.7, -99.3]}}, {"nucleus": "⁶⁹Ga of atom 43", "neighbours": "O at 1.85, 1.86, 1.91 and 1.94 Å; H at 1.95 Å; nearest metal In at 2.99 Å", "from_the_defect_Å": 1.92, "in_the_perfect_film": "O at 1.80, 1.85, 1.86 and 1.88 Å; nearest metal Zn at 3.00 Å", "moved_from_there_Å": 0.12, "spin_in_s,_p_and_d": {"r²SCAN": "0.004 0.005 0.002", "LAK": "0.004 0.005 0.002", "HSE06": "0.004 0.005 0.002"}, "isotropic_coupling_MHz": {"r²SCAN": 80.8, "LAK": 77.2, "HSE06": 70.9}, "principal_values_MHz": {"r²SCAN": [76.8, 77.0, 88.7], "LAK": [73.0, 73.0, 85.8], "HSE06": [66.9, 67.0, 78.8]}}, {"nucleus": "⁶⁹Ga of atom 47", "neighbours": "O at 1.83, 1.85, 1.95 and 1.96 Å; nearest metal Zn at 2.91 Å", "from_the_defect_Å": 7.13, "in_the_perfect_film": "O at 1.82, 1.85, 1.93 and 1.94 Å; nearest metal Zn at 2.93 Å", "moved_from_there_Å": 0.06, "spin_in_s,_p_and_d": {"r²SCAN": "0.002 0.002 0.000", "LAK": "0.002 0.002 0.000", "HSE06": "0.002 0.002 0.000"}, "isotropic_coupling_MHz": {"r²SCAN": 47.6, "LAK": 38.5, "HSE06": 40.2}, "principal_values_MHz": {"r²SCAN": [46.2, 46.4, 50.3], "LAK": [37.0, 37.2, 41.2], "HSE06": [38.7, 38.9, 43.0]}}], "ESR_pattern's_standard_deviation_mT": {"whole": {"r²SCAN": 211.3, "LAK": 205.8, "HSE06": 227.7}, "without_the_nucleus_that_adds_most": {"r²SCAN": 43.1, "LAK": 44.5, "HSE06": 42.9}}, "run_times": ["r²SCAN single point with spin, and hyperfine couplings, in VASP (168 atoms): 2,071 s on 16 vCPUs (AMD EPYC).", "LAK single point with spin, and hyperfine couplings, in VASP (168 atoms): 1,203 s on 16 vCPUs (Intel Xeon).", "HSE06 single point with spin, and hyperfine couplings, in VASP (168 atoms): 4,138 s on 32 vCPUs (Intel Xeon)."]}